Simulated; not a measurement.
{"material": "amorphous Si₅₇Al₂₄Zr₁₀B₉ oxynitride with 16% N", "nominal_atomic_percent": {"Al": 8.89, "B": 3.33, "N": 10.07, "O": 52.88, "Si": 21.12, "Zr": 3.7}, "how_its_cells_were_made": "The learned potential PET-MAD-S 1.6 cooled 6 melts of about 99 atoms (starting temperature 3800 to 4400 K) at 100 to 120 K/ps, with its pressure corrected to DFT's, to 45% of their starting temperature, and then to 300 K in a few ps. VASP, in r²SCAN+rVV10 without spin, then relaxed each glass's atoms and volume at 0 K. Springs kept the hot anions from pairing. So fast a quench leaves more disorder than a real glass has, and the composition may really crystallise or unmix.", "cell": "Number 2 of 6. One cell's values scatter about the glass's.", "atoms_in_the_cell": {"Al": 9, "B": 3, "N": 10, "O": 53, "Si": 21, "Zr": 4}, "structure": {"method": "A learned potential's quench, last relaxed in r²SCAN+rVV10 by our DFT code.", "cubic_cell_side_angstrom": 10.765, "positions_angstrom": {"Al": [[1.1, 6.07, 5.23], [7.28, 5.6, 3.0], [8.19, 7.63, 0.4], [10.06, 7.18, 7.66], [7.99, 3.54, 5.38], [6.36, 2.76, 9.63], [5.56, 10.29, 2.67], [8.67, 6.55, 5.41], [7.11, 2.35, 1.77]], "B": [[4.12, 4.05, 8.44], [9.79, 4.65, 3.69], [2.94, 4.22, 6.35]], "N": [[8.58, 5.0, 4.36], [4.1, 0.14, 7.65], [6.79, 1.14, 8.87], [10.71, 4.89, 0.13], [6.53, 6.9, 8.14], [10.39, 7.29, 5.78], [3.93, 3.87, 5.38], [8.22, 1.79, 4.71], [7.49, 4.24, 9.46], [3.18, 3.32, 7.57]], "O": [[5.83, 1.35, 6.29], [0.58, 9.03, 0.72], [4.37, 0.72, 2.38], [2.63, 0.82, 4.9], [10.7, 1.24, 5.07], [4.78, 3.33, 9.33], [0.3, 4.93, 4.14], [4.24, 5.42, 8.31], [0.28, 6.89, 2.19], [8.74, 5.96, 7.3], [9.06, 8.57, 1.55], [7.73, 6.24, 1.39], [4.9, 6.4, 6.02], [9.51, 0.64, 2.43], [2.27, 9.25, 9.31], [2.91, 7.97, 0.83], [9.28, 0.57, 7.21], [9.52, 0.25, 10.43], [8.36, 9.84, 4.22], [5.77, 2.17, 0.61], [4.95, 7.26, 10.3], [0.48, 1.8, 0.93], [6.54, 4.34, 5.91], [0.96, 3.93, 8.71], [5.63, 9.04, 1.48], [2.67, 5.02, 2.95], [1.96, 5.1, 6.35], [4.46, 5.65, 1.29], [4.65, 3.28, 2.63], [7.54, 8.02, 5.94], [5.83, 9.37, 4.14], [6.67, 9.74, 7.59], [8.64, 6.49, 9.84], [0.97, 9.76, 5.93], [2.42, 5.7, 10.4], [9.25, 3.15, 6.56], [7.64, 7.24, 3.8], [8.57, 2.37, 0.72], [0.13, 9.09, 3.49], [0.54, 6.58, 8.68], [4.08, 8.12, 7.81], [5.45, 5.43, 3.69], [1.46, 1.56, 7.03], [7.19, 8.79, 10.23], [4.74, 9.77, 9.84], [2.44, 10.7, 0.67], [1.91, 7.51, 4.69], [7.23, 4.01, 2.15], [8.88, 8.55, 8.09], [6.99, 0.75, 2.61], [9.84, 4.15, 2.41], [1.87, 1.58, 9.47], [3.0, 2.46, 0.86]], "Si": [[4.22, 4.83, 2.66], [2.07, 9.21, 0.17], [4.4, 2.08, 1.57], [7.34, 8.27, 7.55], [5.62, 8.73, 10.69], [4.89, 6.73, 7.63], [1.91, 1.4, 0.3], [7.23, 8.69, 4.42], [3.65, 6.62, 0.28], [0.94, 5.32, 9.61], [3.72, 9.54, 8.57], [9.73, 1.22, 0.94], [1.25, 0.58, 5.7], [8.35, 0.57, 3.58], [10.57, 8.43, 2.03], [9.39, 1.64, 5.99], [5.8, 0.44, 7.67], [7.73, 5.71, 8.67], [1.76, 2.61, 8.25], [5.19, 4.97, 5.32], [0.66, 8.5, 4.93]], "Zr": [[8.41, 10.66, 8.85], [0.89, 5.09, 1.96], [8.67, 4.62, 0.45], [3.9, 1.75, 6.11]]}}, "density": {"method": "The volume that VASP's r²SCAN+rVV10 gave after the learned potential's quench.", "known_error": "It was 4% from the measured density (root mean square) in 45 oxide glasses and dense films.", "g_per_cm3": 2.95}, "thermal_conductivity": {"method": "Calculated by the harmonic theory of Allen and Feldman, in r²SCAN+rVV10 without spin, by our plane-wave PAW DFT code. That relaxed the cell's atoms again at its volume, to 0.003 eV/Å, and found its force constants by perturbation theory, at 500 eV and Γ. They were interpolated to 4×4×4 wavevectors, with the long-ranged forces of the Born charges. A mode's diffusivity sums its couplings to the others by the heat flux, and we gave that sum's delta function a Gaussian's standard deviation of 1.5 meV, which is four spacings of the lower half of the modes. The modes have Bose–Einstein statistics, and the structure is frozen at every temperature. Anharmonicity, the long free paths of sound waves, any electrons' heat and a film's interfaces are left out.", "known_error": "It usually reads low, and it failed its check on films. For about 55 bulk oxide glasses at room temperature, it gave a median 0.8 of the measured value, and 0.65 to 1.1 for eight in ten. About a quarter of those were measured as diffusivities, which we multiplied by our own heat capacities. For 19 oxide and nitride films the median was 0.8 too, but that range was 0.5 to 1.6, and it predicted the changes between one laboratory's films no better than assuming none. In–Zn and In–Ga–Zn oxides read 0.45 to 0.75, and no oxide of Hf or Zr could be checked. Other temperatures are nearly unchecked, and the cold values can be much lower still, as Si₃N₄'s was at 100 K.", "at_300_k_w_per_m_k": 0.948, "along_x_y_and_z_at_300_k_w_per_m_k": [0.898, 1.03, 0.915], "by_temperature_w_per_m_k": {"100 K": 0.437, "150 K": 0.63, "200 K": 0.769, "250 K": 0.871, "300 K": 0.948, "400 K": 1.05, "500 K": 1.12, "600 K": 1.16}}, "dielectric_response": {"method": "Perturbation theory in r²SCAN+rVV10 by our DFT code, on a shifted 2×2×2 mesh, with the ions' part from the harmonic modes at Γ. One soft mode can dominate that part in a cell.", "known_error": "These weren't themselves checked against measurements. In 356 oxide cells both constants were a median 2% above those of a method in VASP, whose static constant erred by about 25% against measured oxides. That one was 1.6 to 1.8 times too high for five of nine films with much La or Zr, and only 0.4 to 0.6 of the four highest measured constants, those of Nb₂O₅, SrTa₂O₆, LaLuO₃ and a bismuth borate.", "electronic_dielectric_constant": 2.87, "static_dielectric_constant": 6.42, "mean_born_charges_e": {"Al": 2.75, "B": 1.98, "N": -2.14, "O": -1.79, "Si": 3.3, "Zr": 4.09}}, "run_times": ["r²SCAN+rVV10 relaxation, perturbation theory with a field and Allen–Feldman sums in our DFT code (100 atoms): 434 s on 16 vCPUs (AMD EPYC)."]}